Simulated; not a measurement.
{"formula": "Zr2S", "space_group": "Pnnm", "property": "band gap", "method": {"name": "HSE06, without phonons or spin–orbit coupling", "program": "dft", "known_error": "In our tests HSE06 closed several narrow gaps, of up to 0.3 eV, and an optical one of 0.75 eV. A zero can also be false where the real crystal has a lower symmetry."}, "notes": ["The calculation keeps the crystal's symmetry, so it could miss a gap that needs orbitals or charges to order, or atoms to pair."], "values": {"band_gap_eV": 0.0}, "structure": {"cell": {"a": 12.366, "b": 15.342, "c": 3.542}, "sites": [["Zr", "4g", 0.0336, 0.1096, 0], ["Zr", "4g", 0.0862, 0.5817, 0], ["Zr", "4g", 0.2979, 0.7042, 0], ["Zr", "4g", 0.3439, 0.4749, 0], ["Zr", "4g", 0.3744, 0.9191, 0], ["Zr", "4g", 0.4249, 0.2511, 0], ["S", "4g", 0.0774, 0.2907, 0], ["S", "4g", 0.1807, 0.8483, 0], ["S", "4g", 0.2532, 0.079, 0]], "relaxed_in": "r²SCAN", "starting_structure": "a calculated one from the Materials Project"}, "ground_state": {"method": "r²SCAN", "program": "dft", "energy_above_hull_meV_per_atom": 0, "band_gap_eV": 0.0, "magnetic_order": "none"}, "run_times": {"this_property": ["HSE06 single point with band energies (36 atoms, 24 k-points, bands at 7 k-points): 5.8 min on 32 vCPUs (AMD EPYC)."]}}